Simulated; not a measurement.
{"formula": "CoTi6N4", "space_group": "Cmcm", "property": "magnetocrystalline anisotropy and orbital moments", "method": {"name": "r²SCAN with spin–orbit coupling, in the projected form, by second variation, summed by tetrahedra", "program": "dft", "known_error": "On 20 ferromagnetic metals in our tests, given their measured structures and orders, it had the measured easy direction for 16 and the anisotropy constant within a factor of two for 10, but another order can reverse its sign. r²SCAN has no unique form for spins that can tilt. On 60 random magnets with small cells, in the DFT code but with smearing, older PAW data and coarser k-meshes, the spin–orbit part in its multicollinear form, which we trust less, differed from the projected form's by a median of 21%, and had the other sign for 6. In the projected form, second variation came within 10% of self-consistent runs for 56 of the 58 of those that had both."}, "notes": ["The anisotropy is for 0 K, and includes the dipolar energy. We haven't tested the orbital moments against measurements.", "An element's sites are numbered as they come in the structure.", "The remaining notes are on the crystal's structure and ground state.", "r²SCAN can give a metal moments that are too large, or that the real one lacks, and can choose the wrong order."], "caution": "Some of these results are doubtful; see the notes after them.", "structure": {"cell": {"a": 2.998, "b": 10.122, "c": 15.763}, "sites": [["Co", "4c", 0, 0.1624, 0.25], ["Ti", "4a", 0, 0, 0], ["Ti", "4c", 0, 0.8453, 0.25], ["Ti", "8f", 0, 0.2762, 0.0802], ["Ti", "8f", 0, 0.4586, 0.6537], ["N", "8f", 0, 0.0925, 0.6214], ["N", "8f", 0, 0.3626, 0.54]], "relaxed_in": "r²SCAN", "starting_structure": "a calculated one from the Alexandria database"}, "values": {"anisotropy_constant_MJ_per_m3": 0.015, "anisotropy_energy_meV_per_magnetic_atom": 0.011, "easy_axis": "a", "hard_axis": "b", "direction_is_clear_of_the_k_point_error": false, "spin_magnetisation_T": 0.06, "orbital_moments_μB": {"spins along a": {"Co": 0.024, "Ti2": -0.002}, "spins along c": {"Co": 0.026, "Ti2": -0.006}}}, "ground_state": {"method": "r²SCAN", "program": "dft", "energy_above_hull_meV_per_atom": 19, "magnetic_order": "ferromagnetic", "kind_of_order_is_decided_in_this_method": false}, "notes_on_the_results": {"notes": ["Spin–orbit coupling is added to the collinear state by second variation. In r²SCAN the spin moments within atomic spheres are Co 0.74, Ti2 −0.05, Ti3 0.04, Ti4 −0.03 μB.", "The easiest direction comes out as a. Spins along c cost 0.0114 meV per magnetic atom more, and along b, the hardest, 0.0183. The barrier between the first two is K = 0.0152 MJ/m³, to within about 0.0106 from the k-points and how they are summed. K is too near its error, so which direction is easier isn't settled.", "In meV per magnetic atom, the energy along c less that along a is made of −0.0063 from spin–orbit coupling in second variation with smearing, +0.0158 from removing the smearing and +0.0019 from the dipolar fields between the atoms (without a sample's shape). Half the change in each element's spin–orbit energy is Co −0.0086, Ti +0.0026, N +0.0001. That splits what two elements cause together equally between them, and would add up to the first part if second order were exact. The shares leave out what removing the smearing adds, so they are at best a rough guide to which element causes the anisotropy.", "Orbital moments are means over a site's atoms, projected on orthogonalised (Löwdin) atomic orbitals, in second variation, and positive where parallel to the atom's spin.", "The anisotropy field 2|K|/M would be 0.66 T and the hardness 2.37, but no field, magnetic hardness or energy product is given as a value, since K's sign isn't settled.", "The dipolar part is summed over the spin density of the run without spin–orbit coupling. It leaves out each atom's field on itself, taking an atom to be all the points that lie nearest to it. With touching spheres as the atoms, it would be +0.0017 meV per magnetic atom, in place of +0.0019.", "In its projected form, r²SCAN sees the spin density only along the direction that is being tested, so a tilt of the spins away from that direction has no exchange field.", "The finest k-mesh has 1,280 points. The directions' energies are summed on it by tetrahedra, which have no smearing but converge more slowly with the k-mesh. The density, the spin and orbital moments and the elements' shares have a Gaussian smearing of 0.1 eV. The PAW data and the cutoff, of 561 eV, are the defaults of the DFT code.", "The remaining notes are on the crystal's structure and ground state.", "The magnetic order is undecided, since the lowest states are too close to rank with confidence."]}, "run_times": {"this_property": ["r²SCAN single point (22 atoms, 160 k-points, spin-polarised): 43 s on 8 vCPUs (Intel Xeon).", "NumPy and SciPy, dipolar sum over the spin density: 11 s on 8 vCPUs (Intel Xeon).", "r²SCAN single point with force-theorem magnetic anisotropy, continued from the converged state (22 atoms, 160 k-points, 1,280-point k-mesh for the non-self-consistent bands, spin-polarised): 5.8 min on 8 vCPUs (Intel Xeon).", "Together these used 54 vCPU-minutes."]}}